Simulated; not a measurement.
{"material": "amorphous Zn₆₈W₂₀Ge₁₂ oxide", "nominal_atomic_percent": {"Ge": 4.76, "O": 60.32, "W": 7.94, "Zn": 26.98}, "how_its_cells_were_made": "The learned potential PET-MAD-S 1.6 cooled 6 melts of about 101 atoms (starting temperature 2500 to 4000 K) at 55 to 87 K/ps, with its pressure corrected to DFT's, to 45% of their starting temperature, and then to 300 K in a few ps. VASP, in r²SCAN+rVV10 without spin, then relaxed each glass's atoms and volume at 0 K. Springs kept the hot anions from pairing. So fast a quench leaves more disorder than a real glass has, and the composition may really crystallise or unmix.", "cell": "Number 1 of 6. One cell's values scatter about the glass's.", "atoms_in_the_cell": {"Ge": 5, "O": 61, "W": 8, "Zn": 27}, "structure": {"method": "A learned potential's quench, last relaxed in r²SCAN+rVV10 by our DFT code.", "cubic_cell_side_angstrom": 10.808, "positions_angstrom": {"Ge": [[6.08, 3.23, 2.22], [0.2, 7.83, 10.54], [4.56, 6.21, 9.06], [8.88, 9.38, 3.98], [5.97, 1.19, 8.1]], "O": [[0.1, 0.32, 9.98], [9.56, 0.03, 3.08], [8.89, 5.0, 5.92], [3.75, 10.37, 4.67], [7.45, 3.05, 3.3], [5.43, 5.36, 7.74], [1.31, 9.0, 3.83], [3.87, 7.63, 1.08], [10.33, 5.84, 2.4], [6.31, 3.82, 6.1], [4.06, 7.38, 4.37], [9.34, 7.37, 10.63], [6.09, 9.59, 0.28], [1.8, 1.22, 7.86], [7.68, 6.56, 7.79], [8.95, 9.81, 0.61], [1.94, 3.94, 1.54], [2.06, 6.18, 2.66], [9.18, 4.77, 0.25], [1.31, 6.49, 10.37], [7.36, 9.65, 4.82], [9.16, 1.7, 0.8], [5.85, 8.57, 2.77], [0.57, 3.38, 9.94], [4.57, 0.15, 8.0], [4.81, 4.28, 2.63], [6.7, 0.92, 9.73], [0.15, 8.4, 8.83], [4.05, 5.15, 10.34], [6.44, 3.46, 0.5], [6.82, 6.66, 1.16], [1.07, 4.48, 4.56], [9.25, 8.02, 2.97], [1.22, 6.75, 6.33], [3.01, 1.95, 3.29], [7.98, 9.2, 8.3], [0.18, 3.34, 7.01], [3.79, 2.27, 6.18], [3.02, 4.22, 7.96], [5.29, 2.81, 8.38], [0.98, 0.71, 1.76], [3.68, 1.8, 10.74], [3.25, 7.0, 8.18], [10.49, 3.1, 2.74], [8.66, 3.22, 8.85], [5.54, 7.5, 9.68], [2.08, 9.53, 6.87], [5.56, 1.45, 2.01], [1.04, 1.06, 5.18], [2.72, 9.72, 9.65], [10.0, 0.51, 7.41], [10.27, 5.68, 8.39], [9.19, 2.02, 5.21], [3.78, 10.31, 2.02], [5.04, 8.35, 6.71], [0.74, 8.91, 1.02], [9.84, 9.37, 5.5], [7.16, 1.03, 6.87], [3.83, 4.98, 5.5], [6.73, 6.53, 5.15], [5.54, 1.47, 4.5]], "W": [[7.25, 5.46, 6.41], [0.72, 4.53, 2.82], [5.66, 8.01, 1.12], [10.23, 0.24, 0.77], [10.58, 1.73, 6.28], [4.32, 0.79, 3.42], [9.9, 4.31, 9.55], [4.33, 3.83, 6.78]], "Zn": [[8.72, 6.63, 1.53], [2.69, 5.81, 0.8], [2.92, 0.43, 6.31], [0.76, 0.02, 3.58], [7.14, 2.23, 5.24], [5.17, 0.5, 0.37], [3.37, 6.96, 6.13], [0.81, 8.59, 5.75], [2.7, 9.31, 0.68], [3.12, 0.77, 9.23], [9.11, 7.57, 8.63], [6.37, 8.18, 8.0], [8.97, 1.96, 2.97], [3.19, 8.78, 3.5], [1.33, 6.72, 8.3], [3.68, 9.04, 8.0], [1.65, 3.01, 8.42], [7.77, 2.46, 10.41], [0.46, 7.63, 2.77], [8.3, 10.19, 6.63], [7.69, 10.0, 9.99], [2.34, 2.08, 1.34], [3.82, 5.62, 3.55], [4.78, 3.39, 10.24], [0.93, 10.18, 8.38], [0.07, 5.2, 6.1], [5.79, 8.38, 4.88]]}}, "density": {"method": "The volume that VASP's r²SCAN+rVV10 gave after the learned potential's quench.", "known_error": "It was 4% from the measured density (root mean square) in 45 oxide glasses and dense films.", "g_per_cm3": 6.02}, "thermal_conductivity": {"method": "Calculated by the harmonic theory of Allen and Feldman, in r²SCAN+rVV10 without spin, by our plane-wave PAW DFT code. That relaxed the cell's atoms again at its volume, to 0.003 eV/Å, and found its force constants by perturbation theory, at 500 eV and Γ. They were interpolated to 4×4×4 wavevectors, with the long-ranged forces of the Born charges. A mode's diffusivity sums its couplings to the others by the heat flux, and we gave that sum's delta function a Gaussian's standard deviation of 0.93 meV, which is four spacings of the lower half of the modes. The modes have Bose–Einstein statistics, and the structure is frozen at every temperature. Anharmonicity, the long free paths of sound waves, any electrons' heat and a film's interfaces are left out.", "known_error": "It usually reads low, and it failed its check on films. For about 55 bulk oxide glasses at room temperature, it gave a median 0.8 of the measured value, and 0.65 to 1.1 for eight in ten. About a quarter of those were measured as diffusivities, which we multiplied by our own heat capacities. For 19 oxide and nitride films the median was 0.8 too, but that range was 0.5 to 1.6, and it predicted the changes between one laboratory's films no better than assuming none. In–Zn and In–Ga–Zn oxides read 0.45 to 0.75, and no oxide of Hf or Zr could be checked. Other temperatures are nearly unchecked, and the cold values can be much lower still, as Si₃N₄'s was at 100 K.", "at_300_k_w_per_m_k": 0.611, "along_x_y_and_z_at_300_k_w_per_m_k": [0.591, 0.628, 0.615], "by_temperature_w_per_m_k": {"100 K": 0.382, "150 K": 0.482, "200 K": 0.543, "250 K": 0.583, "300 K": 0.611, "400 K": 0.647, "500 K": 0.666, "600 K": 0.678}}, "dielectric_response": {"method": "Perturbation theory in r²SCAN+rVV10 by our DFT code, on a shifted 2×2×2 mesh, with the ions' part from the harmonic modes at Γ. One soft mode can dominate that part in a cell.", "known_error": "These weren't themselves checked against measurements. In 356 oxide cells both constants were a median 2% above those of a method in VASP, whose static constant erred by about 25% against measured oxides. That one was 1.6 to 1.8 times too high for five of nine films with much La or Zr, and only 0.4 to 0.6 of the four highest measured constants, those of Nb₂O₅, SrTa₂O₆, LaLuO₃ and a bismuth borate.", "electronic_dielectric_constant": 3.87, "static_dielectric_constant": 11.7, "mean_born_charges_e": {"Ge": 3.24, "O": -1.91, "W": 4.85, "Zn": 2.28}}, "run_times": ["r²SCAN+rVV10 relaxation, perturbation theory with a field and Allen–Feldman sums in our DFT code (101 atoms): 710 s on 16 vCPUs (AMD EPYC)."]}